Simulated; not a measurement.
{"step": "RhCl(PF3)2* + B* → Rh(PF3)2* + BCl*", "covered_by": "B*, 20 in the cell, or 11.2 a nm²", "face": "Rh(211)", "about": "Part of a network of reactions for the thermal atomic layer deposition of Rh on itself. The slab was cut from the crystal at rev-vdW-DF2's lattice (a = 3.811 Å), and is 8.4 Å thick, with its lowest 50% of atoms held. It has (111) terraces three atoms wide, between (100) steps. In rev-vdW-DF2's tests of this slab with Cl, CO and an adatom, a finer k-mesh than the energies' moved an energy of adsorption by up to 0.02 eV (1.3%), a wider cell (where the site was the same) by 0.006 eV (0.4%), and more held layers by 0.03 eV (1.7%), where the percentages are of those energies' mean size. The clean slab has no moment in rev-vdW-DF2, but r²SCAN+rVV10 has a magnetic state that is 2 meV an atom lower, which isn't used.", "method": "Plane-wave PAW DFT in our DFT code. rev-vdW-DF2 made the structures and vibrations, from starts that learned potentials proposed, and r²SCAN+rVV10, optB88-vdW and RPBE are single points on those structures. optB88-vdW is close kin to rev-vdW-DF2, so their agreement shows little. RPBE has no dispersion, so it binds large fragments too weakly, to the slab and to each other. A star marks what is adsorbed. Energies are electronic, with no zero-point energy unless they say so. PET-MAD ran with D3 dispersion. The slab is Rh120, with its lowest 60 atoms held, in a cell of 1.78 nm² by 27.5 Å, with a dipole correction. Its k-mesh is 2×2 shifted for structures and 2×2 shifted for energies, which are extrapolated from a Gaussian smearing of 0.2 eV. Each energy had a search for lower electronic states. rev-vdW-DF2's also tested for a magnet, and the other methods have spin only where it found one. In a bond or a structure the slab's atoms are marked (s) and the layer's (l), and z is from the slab's highest atom under the layer alone. Atoms count as bonded within 1.22 times the sum of their covalent radii plus 0.1 Å, and hollows of different stacking aren't told apart. Wavenumbers are with the slab held still, so by the reduced mass the stretch of a bond to one of its atoms is too low, by up to about half where that atom is much the lighter. The layer is held still too, so the stretch of a heavy atom's bond to one of its light atoms can be several times too low. The layer serves as the surface. Its atoms stay near their places in the lowest arrangement found in which all touch the slab, and none of the slab's moves by over about 1.8 Å. Each energy is taken against that layer alone. Whatever the equation names is added to the whole layer. Whether such a layer would form, or last at a process's temperature, isn't tested here. Each reactant and product is at its lowest found, in a cell of its own with the whole layer.", "the_layer_alone_in_rev-vdW-DF2": {"copies_by_their_bonds": {"B to 5 Rh": 11, "B to 6 Rh": 6, "B to 7 Rh": 2, "B to 3 Rh": 1}, "contacts_of_bonding_length_between_copies": {"B–B": 2}, "copies_under_a_slab_atom": 9, "it_rebuilds_the_face": "It moves atoms of the slab by up to about 1.6 Å."}, "search": "The learned potential PET-MAD began 18 scans and 40 guesses with the bonds half made, and refined the lowest. Another search began from a low pose of RhCl(PF3)2* that DFT had relaxed. DFT tried only the lowest few paths, and a lower one may exist. Moves between sites are taken to be faster than the step.", "known_errors": ["Against 15 barriers of small molecules on Ru, Rh, Ir and NiAl, derived from measurements (three are those of functionals that match molecular beams, one of them RPBE), the mean absolute error was 0.41 eV (46% of the mean size) in rev-vdW-DF2, 0.50 (55%) in r²SCAN+rVV10, 0.35 (39%) in optB88-vdW and 0.16 (18%) in RPBE. On average rev-vdW-DF2 put the 7 from the gas 0.56 eV (77%) too low, the 5 splittings on the surface 0.29 eV (31%) too low and the 3 recombinations 0.28 eV (22%) too high. In rev-vdW-DF2, 29 differences between them of over 0.2 eV (0.87 on average) were 58% off, and 86% had the right sign. So rev-vdW-DF2 missed our pass mark (0.2 eV and 25%, with differences under 50% off and 85% right in sign). RPBE met it. Trends between faces are barely tested. No measured case had a halogen, a precursor or a large ligand, or was on Mo or a silicide.", "In all 26 whole reactions that were checked against tabulated enthalpies (of metal halides, carbonyls and RuO₄), all four methods put the way from the gaseous precursor to the film too far uphill, by a mean 1.6 to 1.9 eV a molecule (47% to 57% of the mean size). Their spread doesn't show this error, and how it's shared among the steps is unknown.", "That check is of clean faces. Among spectators only two values were checked, water's binding among O on Ru and CO's barrier to burning among O on Rh (with 0.44 of a layer, against the measured 0.5), and the mean absolute error was 0.18 eV (20% of the mean size) in rev-vdW-DF2, 0.33 (37%) in r²SCAN+rVV10, 0.18 (21%) in optB88-vdW and 0.27 (30%) in RPBE. These are too few for a pass.", "A lower arrangement may exist. A fragment that is no step's reactant has seldom had such a start.", "Of 161 random states and tops on covered faces, a search twice as long from another seed found one lower by over 0.1 eV for 29 (18%), by 1.12 eV at most, and only a higher one for 25. It found one for 1 of the 2 that had none.", "In 14 random cases with no spin in the narrower cells, VASP's r²SCAN+rVV10 gave the saddles' heights over their two ends within 0.008 eV of this program's on average (1.0% of their mean size), and 0.04 eV at worst."], "outcome": "The top is a saddle that was converged on DFT's forces, with a negative curvature along its mode. DFT relaxations from its two sides gave the structures before and after it. Those could stop at 0.05 eV/Å, so either may be a shelf and no true minimum.", "top_above_the_reactants_eV": {"covered": {"rev-vdW-DF2": 0.87, "r²SCAN+rVV10": 1.16, "optB88-vdW": 0.66, "RPBE": 0.56, "range": "0.60 eV, 74% of their mean size (0.50 eV without RPBE)"}, "clean": {"rev-vdW-DF2": 1.43, "r²SCAN+rVV10": 1.63, "optB88-vdW": 1.32, "RPBE": 1.4}}, "rise_of_the_top_from_the_clean_face_eV": {"rev-vdW-DF2": 0.45, "r²SCAN+rVV10": 0.75, "optB88-vdW": 0.4, "RPBE": -0.04, "range": "0.79 eV, 193% of their mean size (0.35 eV without RPBE)", "signs": "differ, but only by RPBE's"}, "rates": {"about": "By transition-state theory, at kT/h over the highest in free energy of the top and the two sides, with no tunnelling, diffusion or count of equivalent paths. Where two fragments meet, a constant is per site, and is to be multiplied by both coverages. The adsorbate's atoms vibrate harmonically on a rigid slab, with imaginary modes and those under 50 cm⁻¹ raised to that, which understates the entropy of what is loosely bound. They leave out the layer's own vibrations and the entropy of its arrangements. The products apart have no energy here, so no rise to them is counted.", "°C": [200, 300, 400], "forward": {"rev-vdW-DF2_zero_point_change_to_the_top_eV": -0.04, "rev-vdW-DF2_prefactor_over_the_top_at_300_°C_per_s": "9.4e+12", "log10_rate_constant_per_s": {"rev-vdW-DF2": [4.0, 5.6, 6.7], "r²SCAN+rVV10": [1.0, 3.1, 4.6], "optB88-vdW": [6.3, 7.5, 8.3], "RPBE": [7.4, 8.4, 9.1], "range": [6.4, 5.3, 4.5], "range_without_RPBE": [5.3, 4.4, 3.7]}}}, "in_rev-vdW-DF2": {"apart": {"RhCl(PF3)2*": "Rh to 1 B and 4 Rh; Cl to 2 Rh; P to 1 Rh", "B*": "B to 2 B and 4 Rh"}, "along_the_path": {"before": {"eV_against_the_top_on_the_structures_mesh": -0.28, "parting_Rh1–Cl2_Å": 2.57, "forming_Cl2–B11_Å": 4.21, "bonded": "Rh to 1 B and 3 Rh; Cl to 1 Rh; B to 3 Rh"}, "top": {"eV_against_the_top_on_the_structures_mesh": 0.0, "parting_Rh1–Cl2_Å": 2.78, "forming_Cl2–B11_Å": 2.54, "bonded": "Rh to 1 B and 3 Rh; Cl to 1 Rh; B to 3 Rh"}, "after": {"eV_against_the_top_on_the_structures_mesh": -1.12, "parting_Rh1–Cl2_Å": 4.68, "forming_Cl2–B11_Å": 1.74, "bonded": "Rh to 1 B and 3 Rh; B to 3 Rh"}}, "at_the_top": {"bonds_to_the_slab_Å": {"Rh1–B(l)": [2.0], "Rh1–Rh(s)": [2.68, 2.81, 2.82], "Cl2–Rh(s)": [2.47], "B11–Rh(s)": [1.98, 2.04, 2.1]}, "own_bonds_Å": {"Rh1–Cl2": 2.78, "Rh1–P4": 2.2, "F3–P4": 1.58, "P4–F5": 1.57, "P4–F6": 1.58, "Rh1–P8": 2.21, "F7–P8": 1.58, "P8–F9": 1.58, "P8–F10": 1.58}, "bader_charge_e": -0.2, "bader_charges_e": {"Rh1": -0.14, "Cl2": -0.46, "F3": -0.8, "P4": 2.46, "F5": -0.79, "F6": -0.79, "F7": -0.8, "P8": 2.42, "F9": -0.79, "F10": -0.8, "B11": 0.29}, "work_function_eV": {"the_layer_alone": 5.22, "with_it": 5.45}, "wavenumbers_cm-1": "119i 22 25 31 31 34 56 69 86 108 152 168 176 179 187 222 258 269 273 338 344 347 356 408 476 491 551 787 807 817 818 830 847", "structure_Å": "Rh1 0.00 0.00 1.21; Cl2 -0.22 -2.74 1.61; F3 2.30 1.51 2.98; P4 1.47 0.17 2.83; F5 2.67 -0.85 2.92; F6 0.98 0.05 4.33; F7 -2.58 1.95 1.65; P8 -1.92 0.59 2.12; F9 -2.01 0.85 3.68; F10 -3.20 -0.33 1.99; B11 1.39 -4.22 0.34; Rh(s) -0.55 -1.99 -0.71; Rh(s) -0.70 0.85 -1.38; Rh(s) 1.88 -0.01 -0.71; B(l) 0.55 1.58 0.12; Rh(s) 0.25 -4.61 -1.22; Rh(s) 2.32 -2.73 -0.69; Rh(s) 2.85 -5.43 -0.56"}}, "notes": ["The equation's B* is a further atom on the whole layer, which is often bound more weakly than the layer's own, and its coverage isn't the layer's. Handing the same piece to the layer's own atoms is another step, the plain splitting.", "Some of the clean face's values are from a cell of another width."], "doubts": ["Some of these results are doubtful; see the notes after them."], "notes_on_the_results": {"doubts": ["RhCl(PF3)2* moves an atom of the slab or the layer by 0.97 Å, so it doesn't simply lie on the face as that was cut.", "On PET-MAD 46 of 112 starts of RhCl(PF3)2* broke up, so it may split as it lands. Its state is only the lowest that stayed whole.", "RhCl(PF3)2* on the clean face is 0.16 eV higher in rev-vdW-DF2 in the lowest pose found with no bond past the usual limit.", "In rev-vdW-DF2 3 of 5 starts of RhCl(PF3)2* on the clean face didn't stay as they were. The lowest of those became Rh(PF3)* + PF3* + Cl*, 0.68 eV below the given state, which may be short-lived.", "On PET-MAD 63 of 112 starts of RhCl(PF3)2* on the clean face broke up, so it may split as it lands. Its state is only the lowest that stayed whole."]}, "run_times": ["a search for a fragment's layers with the learned potential PET-MAD (162 atoms): 10,032 s on 16 vCPUs (AMD EPYC).", "anneals by molecular dynamics, and relaxations with a learned potential, and not DFT (140 atoms): 76 s on one shared H100.", "relaxations with a learned potential, and not DFT (140 atoms): 1 s on one shared H100.", "rev-vdW-DF2 relaxation of a slab in our DFT code, 4 runs (140 atoms): 194 to 329 s each on 16 vCPUs (AMD EPYC).", "rev-vdW-DF2 single point on a slab in our DFT code, with a search for lower electronic states, 4 runs (140 to 151 atoms): 91 to 1,140 s each on 16 vCPUs (AMD EPYC, Intel Xeon).", "a search for a fragment's poses with the learned potential PET-MAD (150 atoms): 2,792 s on 16 vCPUs (AMD EPYC).", "a search for a step's saddles with the learned potential PET-MAD, 2 runs (151 atoms): 3,884 to 3,906 s each on 16 vCPUs (AMD EPYC).", "rev-vdW-DF2 search for a saddle and its ends in our DFT code, with the learned potential PET-MAD choosing the steps, 2 runs (151 atoms): 3,204 to 15,082 s each on 16 vCPUs (AMD EPYC, Intel Xeon).", "r²SCAN+rVV10 single point on a slab in our DFT code, with a search for lower electronic states, 2 runs (140 to 151 atoms): 618 to 660 s each on 16 vCPUs (Intel Xeon).", "optB88-vdW single point on a slab in our DFT code, with a search for lower electronic states, 2 runs (140 to 151 atoms): 120 to 731 s each on 16 vCPUs (AMD EPYC, Intel Xeon).", "RPBE single point on a slab in our DFT code, with a search for lower electronic states, 2 runs (140 to 151 atoms): 81 to 113 s each on 16 vCPUs (AMD EPYC).", "rev-vdW-DF2 relaxation of a held top in our DFT code, with the learned potential PET-MAD choosing the steps (151 atoms): 340 s on 16 vCPUs (Intel Xeon).", "rev-vdW-DF2 force constants of an adsorbate by finite differences in our DFT code, 2 runs (151 atoms): 1,494 to 1,956 s each on 16 vCPUs (AMD EPYC)."]}